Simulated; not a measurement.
{"formula": "PtAg4Au", "space_group": "C2/m", "property": "orbital make-up of the electronic states", "method": {"name": "r²SCAN, with Löwdin's projections of the states", "program": "our DFT code", "known_error": "In our tests on 61 crystals, our DFT code and VASP agreed within 0.05 eV on a centre and 1 point on a share nine times in ten, but another choice of orbitals often changes a share by 10 to 60% of itself, and typically moves a centre by 0.1 eV, or by 0.3 for an early metal's d and 0.7 for a metal's p."}, "notes": ["Our DFT code projects the states on free atoms' orbitals, made orthogonal by Löwdin's method, and our own script averages over energy, so counts and shares are approximate.", "A shell's centre is the mean energy of the middle 80% of its filled states, over all its element's atoms, and its marks are the means around their 10% and 90% points. Its count includes its share of the bonds, so a formally empty shell has one too.", "Energies are from the Fermi level, and states are counted down to −12 eV. A shell may have gaps between its marks, so its centre is a mean and needn't be a level. Weight in a distant band can pull a mark far out, and the centre too.", "Densities of states are of both spins, and are converged to about 5%, except beside narrow peaks and in dips. Those at the Fermi level are averaged over about 0.1 eV, so beside a steep edge they take in its tail.", "These states are calculated without spin–orbit coupling, which would split Au 5d and Pt 5d."], "caution": "Some of these results are doubtful; see the notes after them.", "values": {"filled_shells": {"Pt 5d": {"electrons_per_atom": 9.3, "centre_eV": -2.28, "lower_mark_eV": -5.1, "upper_mark_eV": -1.2}, "Ag 4d": {"electrons_per_atom": 9.9, "centre_eV": -4.58, "lower_mark_eV": -6.0, "upper_mark_eV": -2.9}, "Au 5d": {"electrons_per_atom": 9.8, "centre_eV": -4.29, "lower_mark_eV": -6.1, "upper_mark_eV": -2.4}}, "states_at_the_fermi_level_per_eV_per_atom": 0.26, "mean_states_per_eV_per_atom_in_ranges_from_the_fermi_level": {"−1.5 to 0 eV": 0.54, "−0.3 to 0 eV": 0.27, "0 to 0.3 eV": 0.26, "0 to 1.5 eV": 0.25}, "shares_at_the_fermi_level_percent": {"Pt 5d": 18, "Ag 4d": 12, "Au 5d": 5, "the rest": 65}, "states_at_the_fermi_level_per_eV_per_atom_of_its_element": {"Pt 5d": 0.28, "Ag 4d": 0.045, "Au 5d": 0.071}}, "structure": {"cell": {"a": 9.009, "b": 4.145, "c": 5.694, "beta": 107.66}, "sites": [["Pt", "2a", 0, 0, 0], ["Ag", "4i", 0.3326, 0, 0.1641], ["Ag", "4i", 0.3359, 0, 0.6705], ["Au", "2c", 0, 0, 0.5]], "relaxed_in": "r²SCAN", "starting_structure": "a calculated one from the Alexandria database"}, "ground_state": {"method": "r²SCAN", "program": "our DFT code", "energy_above_hull_meV_per_atom": 17, "magnetic_order": "none"}, "notes_on_the_results": {"notes": ["Within 1.5 eV of the Fermi level the density of states, per eV and atom and averaged over about 0.1 eV, is highest (1.79) at the lower end of that range. Within 1.5 eV of the Fermi level it is lowest (0.22) at +1.20 eV.", "The rest of the states lies in shells that aren't named, such as most elements' outer s, or in no orbital, as between the atoms. At the Fermi level it is so large that the named shells are a poor description. Most metals' empty p shells aren't projected on, so their neighbours' counts and shares take in part of that weight."]}, "run_times": {"this_property": ["Our DFT code, r²SCAN single point with density of states (6 atoms, 700 k-points, 3,888-point k-mesh for the density of states): 41 s on 16 vCPUs (AMD EPYC)."]}}